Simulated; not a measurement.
{"formula": "Ca2TaN3", "space_group": "Cmce", "property": "electric field gradients and quadrupole couplings", "method": {"name": "r²SCAN", "program": "dft", "known_error": "In our tests on 74 crystals, 83 quadrupole couplings of various elements lay typically 10% from the measured ones, and within 25% four times in five, though small ones can be far off."}, "notes": ["The gradients are for atoms at rest. Vzz is the tensor's principal value of largest size. A coupling is the size of eQVzz/h, for the isotope's tabulated quadrupole moment Q (Stone, IAEA, INDC(NDS)-0833, 2021). A site's number counts its element's sites in the structure's order.", "Spin–orbit coupling is left out, which can move the gradients at and beside Ta. In our tests it moved some heavy elements' by next to nothing, and Bi's in Bi₂Se₃ by over half.", "The remaining notes are on the crystal's structure and ground state.", "The gap in r²SCAN is typically 20 to 30% too narrow, by our tests."], "caution": "The crystal's structure or ground state is in some doubt; see the notes after the results.", "values": {"sites": {"Ca1": {"Vzz_1e21_V_per_m2": -4.88, "asymmetry": 0.45, "isotope": "43Ca", "quadrupole_coupling_size_MHz": 4.81, "highest_NQR_line_MHz": 1.01}, "Ca2": {"Vzz_1e21_V_per_m2": 3.91, "asymmetry": 0.5, "isotope": "43Ca", "quadrupole_coupling_size_MHz": 3.86, "highest_NQR_line_MHz": 0.806}, "Ta": {"Vzz_1e21_V_per_m2": -27.6, "asymmetry": 0.74, "isotope": "181Ta", "quadrupole_coupling_size_MHz": 2113, "highest_NQR_line_MHz": 426}, "N1": {"Vzz_1e21_V_per_m2": -2.49, "asymmetry": 0.08, "Vzz_axis": "at 26° to its shortest bond (to Ta)", "isotope": "14N", "quadrupole_coupling_size_MHz": 1.23, "highest_NQR_line_MHz": 0.947}, "N2": {"Vzz_1e21_V_per_m2": -3.4, "asymmetry": 0.69, "Vzz_axis": "towards a neighbouring Ta", "isotope": "14N", "quadrupole_coupling_size_MHz": 1.68, "highest_NQR_line_MHz": 1.55}, "N3": {"Vzz_1e21_V_per_m2": -3.7, "asymmetry": 0.54, "Vzz_axis": "towards a neighbouring Ta", "isotope": "14N", "quadrupole_coupling_size_MHz": 1.83, "highest_NQR_line_MHz": 1.62}}}, "structure": {"cell": {"a": 5.803, "b": 11.084, "c": 11.65}, "sites": [["Ca", "8f", 0, 0.0371, 0.1463], ["Ca", "8f", 0, 0.1274, 0.5794], ["Ta", "8f", 0, 0.2522, 0.3414], ["N", "8e", 0.25, 0.3197, 0.25], ["N", "8f", 0, 0.0793, 0.363], ["N", "8f", 0, 0.1578, 0.9794]], "relaxed_in": "r²SCAN", "starting_structure": "a guess, made by putting other elements into a known structure and scaling its cell"}, "ground_state": {"method": "r²SCAN", "program": "dft", "energy_above_hull_meV_per_atom": 108, "magnetic_order": "none"}, "notes_on_the_results": {"notes": ["By Löwdin's projections, N1's p orbital along the axis of Vzz holds 1.43 electrons, and the two across it 1.42 each on average; N2's p orbital along the axis of Vzz holds 1.47 electrons, and the two across it 1.42 each on average; N3's p orbital along the axis of Vzz holds 1.45 electrons, and the two across it 1.39 each on average. These counts move charge from anions to cations, so they compare only between sites with like neighbours, and to about 0.03 electron. In our tests an imbalance of under 0.2 electron followed the gradient poorly.", "The remaining notes are on the crystal's structure and ground state.", "The crystal's relaxation moved far from the starting structure.", "The crystal lies 108 meV per atom above another structure of this formula, one built by analogy with a form of Mg₂TaN₃, in space group Cmc2_1."]}, "run_times": {"this_property": ["r²SCAN single point with electric field gradients (24 atoms, 120 k-points): 10 s on 16 vCPUs (AMD EPYC).", "r²SCAN single point (24 atoms, 120 k-points): 12 s on 16 vCPUs (AMD EPYC).", "Together these used 5.9 vCPU-minutes."]}}